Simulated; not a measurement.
{"formula": "ScSnF5", "space_group": "Immm", "property": "effective masses", "method": {"name": "r²SCAN without spin–orbit coupling or phonons, as the bare bands' conductivity masses, averaged over each edge's carriers at 300 K", "program": "The DFT code and BoltzTraP2 26.3.1", "known_error": "In our tests against HSE06 with spin–orbit coupling, r²SCAN's mean masses were 8% off for the electrons of 12 semiconductors and 13% off for the holes of nine, which were mostly too light."}, "notes": ["A carrier's mass is the harmonic mean over directions.", "The distance to the next band is the least at one k-point, among the states within 0.1 eV of the edge.", "Spin–orbit coupling on its heavy atoms can change the masses markedly.", "Coordinates of k are in the reciprocal axes of the conventional cell.", "The remaining notes are on the crystal's structure and ground state.", "The gap of a halide in r²SCAN is typically 25 to 35% too narrow, by our tests."], "structure": {"cell": {"a": 4.061, "b": 6.951, "c": 8.573}, "sites": [["Sc", "2a", 0, 0, 0], ["Sn", "2c", 0.5, 0.5, 0], ["F", "2b", 0, 0.5, 0.5], ["F", "4g", 0, 0.2931, 0], ["F", "4i", 0, 0, 0.232]], "relaxed_in": "r²SCAN", "starting_structure": "a calculated one from the Alexandria database"}, "values": {"electron_mass_mₑ": 0.94, "electron_masses_by_direction_mₑ": {"along a": 0.63, "along b": 0.73, "along c": 3.8}, "electron_density_of_states_mass_mₑ": 1.7, "effective_density_of_conduction_states_at_300_K_per_cm3": 5.8e+19, "conduction_bottom_at": "zone-boundary point k = (0, 0.5, 0.5)", "distance_to_the_next_conduction_band_eV": 0.82, "hole_mass_mₑ": 1.2, "hole_masses_by_direction_mₑ": {"along a": 0.84, "along c": 0.84, "along b": 10}, "hole_density_of_states_mass_mₑ": 2.6, "effective_density_of_valence_states_at_300_K_per_cm3": 1e+20, "valence_top_at": "zone-boundary point k = (0.5, 0, 0.5)", "distance_to_the_next_valence_band_eV": 2.87}, "ground_state": {"method": "r²SCAN", "program": "dft", "energy_above_hull_meV_per_atom": 91, "magnetic_order": "none"}, "run_times": {"this_property": ["r²SCAN single point with band energies, 2 runs (7 atoms, 80 k-points): 8 s (bands at 78 k-points) and 16 s (bands at 262 k-points) on 4 vCPUs (AMD EPYC).", "r²SCAN single point with band energies, 3 runs (7 atoms, 80 k-points): from 6 s (bands at 284 k-points) to 8 s (bands at 320 k-points) on 16 vCPUs (AMD EPYC), summing to 21 s.", "BoltzTraP2, band interpolation and Boltzmann transport (7 atoms, 2 bands, 584 irreducible k-points): 7 s on 4 vCPUs (AMD EPYC).", "Together these used 7.7 vCPU-minutes."]}}